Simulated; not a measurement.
{"formula": "TaVO5", "space_group": "Pnma", "property": "surface energy and band edges", "of": {"face": "(0 1 1)", "termination": "O, with half a plane of O at 0.69 Å and V at 1.64 Å beneath it as cut"}, "method": {"name": "r²SCAN on a slab, with HSE06 for the band edges that are marked so", "program": "dft", "known_error": "In our tests on ten faces, ionisation energies were on average 0.4 eV off in HSE06 and 0.8 in r²SCAN, and up to 1.1 and 1.7 too low (MgO), and seven faces' affinities 0.3 and 0.4 eV off on average, and up to 0.9 and 1.2; the surface energy is untested."}, "notes": ["The band edges are the crystal's own, and leave out the face's states in the gap.", "The cut isn't flat, but goes round some atoms.", "The cut breaks 5.7 Ta–O (1.90 to 2.05 Å) bonds per nm², for the two new faces together.", "The slab is bare and stoichiometric. A learned potential (PET-OMat) chose its cut and starting positions, from which r²SCAN relaxed it, with its middle held. A reconstruction may have been missed.", "The values leave out spin–orbit coupling.", "The remaining notes are on the crystal's structure and ground state.", "In our tests on thirteen oxides of pentavalent V, the gap in r²SCAN was from 13% narrower than the measured one to 30% wider, and more often wider."], "values": {"surface_energy_J_per_m2": 0.74, "ionisation_energy_eV": 9.39, "electron_affinity_eV": 6.83, "ionisation_energy_hse06_eV": 10.16, "electron_affinity_hse06_eV": 6.6, "gap_at_face_eV": 1.71, "filled_surface_states_above_valence_top_eV": 0.85, "tensile_surface_stress_averaged_over_directions_N_per_m": 0.9, "outer_atoms_move_out_from_slab_middle_A": {"O": {"least": -0.04, "greatest": 0.08}}}, "structure": {"cell": {"a": 11.896, "b": 5.549, "c": 6.975}, "sites": [["Ta", "4c", 0.0586, 0.25, 0.1573], ["V", "4c", 0.3456, 0.25, 0.9701], ["O", "4a", 0, 0, 0], ["O", "4c", 0.2046, 0.25, 0.0276], ["O", "4c", 0.4233, 0.25, 0.1767], ["O", "8d", 0.1238, -0.0006, 0.3417]], "relaxed_in": "r²SCAN", "starting_structure": "a measured one from the Crystallography Open Database", "slab": {"atoms": 140, "thickness_A": 21.7, "surface_cell": {"a": 8.91, "b": 11.9, "gamma": 90.0}}}, "ground_state": {"method": "r²SCAN", "program": "dft", "energy_above_hull_meV_per_atom": 0, "magnetic_order": "none"}, "run_times": {"this_property": ["The learned potential PET-OMat, first guess at the structure, which DFT may not use (28 atoms): 8 s on 4 vCPUs (AMD EPYC).", "The learned potential PET-OMat, screening and relaxations of candidate slabs, 3 runs (at most 128 atoms): from 3.9 min (1 face) to 18 min (13 faces) on 16 vCPUs, summing to 29 min.", "r²SCAN relaxation in a fixed cell, 8 runs (cell with vacuum): from 2.4 min (28 atoms, 9 k-points, 6 steps) to 33 min (140 atoms, 4 k-points, 10 steps) on 16 vCPUs (AMD EPYC), summing to 92 min.", "r²SCAN single point, 6 runs: from 21 s (28 atoms, 36 k-points) to 3.4 min (56 atoms, 3 k-points, cell with vacuum) on 4 vCPUs, summing to 6.4 min.", "r²SCAN single point, 10 runs: from 9 s (28 atoms, 108 k-points) to 5.0 min (140 atoms, 6 k-points, cell with vacuum) on 16 vCPUs (AMD EPYC), summing to 15 min.", "r²SCAN single point with band energies, 4 runs (cell with vacuum): from 2.1 min (56 atoms, 12 k-points, bands at 22 k-points) to 18 min (140 atoms, 6 k-points, bands at 14 k-points) on 16 vCPUs (AMD EPYC), summing to 30 min.", "r²SCAN single point with band energies, 2 runs (28 atoms, bands at 1 k-point): 31 s (18 k-points) and 35 s (24 k-points) on 4 vCPUs (Intel Xeon).", "HSE06 single point with band energies (28 atoms, 24 k-points, bands at 1 k-point): 83 s on 16 vCPUs (AMD EPYC).", "HSE06 single point, 3 runs (cell with vacuum): from 3.1 min (28 atoms, 6 k-points) to 88 min (56 atoms, 6 k-points) on 16 vCPUs (AMD EPYC), summing to 1.8 h.", "HSE06 single point (84 atoms, 4 k-points, cell with vacuum): 2.3 h on 32 vCPUs (AMD EPYC).", "Together these used 147 vCPU-hours.", "These runs were for 4 cuts of its faces together."]}}